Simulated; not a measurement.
{"formula": "La4N3", "space_group": "R-3m", "property": "magnetic ground state among collinear orders", "method": {"name": "r²SCAN+rVV10", "program": "dft", "known_error": "On metals with no moment on V to Ni or in an f shell in our tests, it told rightly whether a magnet has a net moment or is an antiferromagnet in 4 of 7, gave moments to 7 of 18 that have no magnetic order, and made weak magnets' moments several times too large. Its competing phases and elements may have used one too. Put on one zero, their energies agreed within 0.13 meV per atom in nine of ten, but about one magnetic run in fifty ended in another state."}, "notes": ["The moments are spins alone, and a site's is that within a sphere whose radius is about 0.4 of its atom's shortest bond.", "A label such as La1 counts that element's sites, in the structure's order."], "caution": "Some of these results are doubtful; see the notes after them.", "values": {"magnetic_order": "ferromagnetic", "kind_of_order_is_decided_in_this_method": false, "net_moment_μB_per_formula_unit": 0.46, "magnetisation_T": 0.035, "site_moments_μB": {"La1": 0.03}, "spin_polarisation_at_fermi_level_percent": -25, "list_of_orders": [{"order": "parallel spins", "energy_meV_per_magnetic_atom": 0}, {"order": "no moments", "energy_meV_per_magnetic_atom": 6.2}]}, "structure": {"cell": {"a": 3.724, "c": 38.005}, "sites": [["La", "6c", 0, 0, 0.1163], ["La", "6c", 0, 0, 0.3719], ["N", "3a", 0, 0, 0], ["N", "6c", 0, 0, 0.2484]], "relaxed_in": "r²SCAN+rVV10", "starting_structure": "a calculated one, made by putting other elements into a structure from the Materials Project or the Crystallography Open Database and relaxing it with the learned potential PET-OMat"}, "ground_state": {"method": "r²SCAN+rVV10", "program": "dft", "energy_above_hull_meV_per_atom": 0}, "notes_on_the_results": {"notes": ["By their coarse meshes of k-points, the list's energies can be several meV off.", "The polarisation is averaged over about 0.1 eV, and is negative since it favours the minority spin.", "The magnetic order is undecided, since no order with opposed spins was tried. The values are for parallel spins. DFT often gives a metal weak moments that the real one lacks, so this one's may not be real.", "This is the lowest state found from two collinear starts. The list's distances and energies, per magnetic atom, are from rougher runs with fewer k-points, on the structure relaxed from parallel spins. With the two compared states relaxed and with the full k-points, the best other state lies 8.4 meV per magnetic atom higher. Most of the moment lies outside the spheres of the atoms that count as magnetic, so these energies aren't couplings between those atoms' spins. The atoms that count as magnetic here are half of the La."]}}